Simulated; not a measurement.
{"film": "Ni", "face": "Ni(111)", "precursor": "Ni(dmap)2", "co_reactants": ["SiH(CH3)3"], "abbreviations": {"Hdmap": "1-dimethylamino-2-propanol, C5H13NO", "dmap": "1-dimethylamino-2-propoxide, C5H12NO"}, "about": "A calculated cycle of thermal atomic layer deposition (ALD), in growth on one face of the film itself, so it says nothing of nucleation on another material. Its values are calculated, and use a measurement only where they say so. The precursor and the process may never have been tried, and volatility wasn't calculated. * marks an adsorbed species, (g) a gas and (s) a solid. Formulas show which atoms are joined, and no multiple bonds.", "caveat": "In rev-vdW-DF2's tests of this slab with Cl, CO and an adatom, a finer k-mesh than the energies' moved an energy of adsorption by up to 0.01 eV (0.8%), a wider cell (where the site was the same) by 0.007 eV (0.4%), and more held layers by 0.01 eV (0.6%), where the percentages are of those energies' mean size. r²SCAN+rVV10 makes the clean slab a stronger magnet than rev-vdW-DF2 does (0.81 μB an atom against 0.65), and can stand apart on it: counted from CH₄ and H₂, it puts a C atom 0.48 eV higher, against at most 0.13 on the pure metals without spin.", "series": ["Thermal ALD on Ni(111) with SiH(CH3)3, in which the metal's precursor changes", "Thermal ALD on Ni(111) from Ni(dmap)2, in which the co-reactant changes", "Thermal ALD from Ni(dmap)2 and SiH(CH3)3, in which the film or its face changes"], "conditions": "Ni(dmap)2 at 10 Pa for 2 s, then SiH(CH3)3 at 100 Pa for 10 s, each followed by 5 s in vacuum.", "method": {"slab": "The slab was cut from the crystal at rev-vdW-DF2's lattice (a = 3.497 Å), and is 6.1 Å thick, with its lowest 50% of atoms held. It's a magnet in rev-vdW-DF2, with up to 0.7 μB on an atom, and the learned potentials that proposed its structures take no spin.", "dft": "Plane-wave PAW DFT in our DFT code. Each adsorbed fragment and each step was calculated alone on a slab about 11 to 14 Å wide. Learned potentials proposed poses and paths, and rev-vdW-DF2 gave the structures and the adsorbates' harmonic vibrations. r²SCAN+rVV10, optB88-vdW and RPBE are single points on those. optB88-vdW is close kin to rev-vdW-DF2, so their agreement shows little. RPBE has no dispersion, and can leave a molecule unbound on those structures, which acts as a false barrier to its landing, so its kinetics means little for bulky precursors.", "network": "The steps were listed by rule: the loss of each ligand, the scissions of small fragments, chosen transfers of H and of ligands, and the ways to volatile products. A step outside that list may be faster. A metal complex or silane that any of our cycles doses is taken only in the pose in which it lands, even where a step makes it on the face. Some have a form that is lower by 0.2 to about 2 eV, so such a step can be far too slow. A larger ligand breaks down only by the one or two routes that a rough search with the learned potential PET-MAD found easiest, and takes H in one order. That choice matters: for one Ru precursor, adding other cycles' carbon fragments cut the growth 7 to 600 times, and the precursor's own deposition thousands of times.", "rates": "Harmonic transition-state theory, on the adsorbates' own modes less a saddle's lowest, with those under 50 cm⁻¹ raised to that, and ideal gases with their full entropy. There's no tunnelling, and equivalent paths count once. Diffusion and a molecule's landing in its adsorbed state are assumed to have no barrier. An atom joins or leaves a solid, with no barrier, as a bare adatom. On a flat face a lone one usually lies well above the solid, so the last ligand may leave more easily at a real step or island. A metal atom can also do so with one of the face's O, as at a kink, and in a further run with one halogen. Either can give etching, which may or may not be real. Where DFT's layers of a compound film's own elements, or of Al or Zn, gather into islands, atoms also pass straight between those and the solids, which can speed etching as well as growth, though a step's values are a lone adatom's. Other atoms first have to leave theirs.", "simulation": "Our own mean-field rate equations, with 15 sites a nm² and nothing fitted to measurements, ran from the clean face for up to 100 cycles. Residues can go on building up for thousands, so even a growth that isn't marked as still changing may later fall, or stop. By-products never return, one with a metal, Si or B but no C or H leaves no faster than its vapour pressure in that functional allows (where it isn't also a reactant, and the calculated solids and 100 Pa of O2 can make it up; RPBE's is often many powers of ten above the others', and can give false etching), and the face keeps its structure. In a cycle, residues stay on top and block the face, and a solid that their chemical potentials favour is only noted. The precursor was also run by itself, on the steps that all its cycles on this face share, and once more with its metal's carbides, nitrides, oxides and phosphides free to grow and one atomic layer of the film within reach. Any carbon of its own can also become graphite, with no barrier, in a third such run, and in no other. In those three its own O, and its N except on a nitride, are crowded as its other fragments are. No other solid has a surface of its own, so the model can miss the growth of an oxide that ends a real window. The cycles ended sooner only where they repeated exactly, or were very slow to integrate. Any others are marked as still changing if their deposit varied by over 5% plus 0.005 atoms a nm² in the last 30, unless they swing. A swing's mean can depend on the time steps. Si or B that nothing takes up stays adsorbed, so its dose limits itself by assumption. Bare foreign adatoms that are under 1e-20 a site name no solid, unless the face also holds islands of them, or bare carbon chains.", "crowding": "A fragment's binding weakens as in DFT's layers of it, or of one with the same two or more atoms other than H, and steeply beyond the densest, which a small cell can make too sharp for a large ligand. Any other, and NH3, is raised by the layer's spreading pressure times its van der Waals footprint, and if it's volatile by at most its binding. Any attraction in DFT's layers is left out, unless single atoms gather into islands. A gas with a calculated vapour pressure counts as volatile above 1e-4 Pa, a sharp switch that can itself start or stop the growth. Only this cycle's own layers lend their curves, so another cycle on this face may crowd the same fragment differently. A molecule that may lie on top of the layer takes almost no room, so one that evaporates slowly can pile up past a layer. A metal complex's saddle is raised as its reactants are, and any other by the mean of its two sides. There are no hydrogen bonds between unlike species, so NH3 and H2O are hindered too much. In 5678 of our rev-vdW-DF2 calculations of a fragment or a saddle in a layer of another, made after this rule was chosen, the mean rise was 0.52 eV, and 0.80 eV by this rule, whose mean error was 0.50 eV (77% of the rises' mean size). 40% of those layers were of O, CO, Cl or F, and 75% on pure metals. A full layer can jam, since a step's products need their whole size in it, which can give a false lack of growth. Growth can be very sensitive to those sizes: making one residue 7% smaller cut one cycle's a hundredfold, and giving fragments that differ only in H their own sizes, in place of one, moved some onsets by over 200 K, in several functionals alike. The model also assumes that H crowds only H, that bare metal atoms crowd only each other, that a co-reactant's own O, N, halogen, Si, B, Al or Zn species crowd only each other (but for O beside a halide or oxide precursor), and that all the rest crowd each other. In DFT's layers those groups do crowd each other. The assumption stands in for a real layer's defects and for reactions on top of it, so the groups' amounts can add up to more than a real face holds. One further run has a single group. Where a layer was calculated in two cells, and its lone fragment binds more strongly in the wider one than in the narrower, that gain is left out, as is any smaller repulsion."}, "checks_against_measurements": ["This model missed our pass mark against published processes (70% of each outcome right, and temperatures within 50 K, better than guessing their median and 75% in order). So did an earlier version, whose cases guided its changes. It ran at its own doses, on flat faces, and is fitted to no case, but wasn't built blind to any. Growth counted, self-limited or not, at any temperature that the paper tried, unless one foreign solid stayed favoured. The figures are rev-vdW-DF2's. Its new cases are too few for a pass. Of 6 processes that grew the metal, it grew it in 3, but all of those are just old cases with one more dose. In 6 that grew an oxide or a nitride, it grew no metal, but nothing else either. For 7 precursors, its temperatures of decomposition were a mean 219 K from the published ones (42% of the absolute temperature; +162 K with its sign), or 120 K (23%; +40 K) if their carbon can become graphite, against 85 K for guessing their median. Many of the published ones are only upper bounds, and one is disputed. On the old cases, which are no test of the changes, it grew the metal in 19 of the 24 that did (RPBE in 4, and rev-vdW-DF2 in 2 if every adsorbate crowds every other), and wrongly in 3 of the 11 that didn't. It was off by 78 K (16%; +58 K) in 18 lowest reported temperatures of growth, against 47 K for guessing, and by 267 K (50%; +255 K) in 8 of decomposition, or 126 K (24%; +37 K) with graphite, against 86 K. Temperatures outside 50 to 650 °C count as those ends, and without graphite 9 of the 15 precursors didn't decompose below 650 °C. Most of the processes that grew the metal burn the ligands of Ru, Rh or Ir, and none confirms the model's growth from a chloride, or of a silicide or an aluminide.", "The model also missed our pass mark on published processes for Co, Cu, Ni, Pt, W and four nitrides, with no silicide or aluminide among them. They were listed beforehand, but the model was then changed after runs on closely related cycles, and a few weren't calculated. In rev-vdW-DF2 it grew the metal in 13 of 15 that did (7 if every adsorbate crowds every other, and 4 in RPBE), though two of those were only a Cu precursor's own decomposition. The count stayed at 13 until more of nitrogen's steps were added, which made it 14, but that came after these results had been seen, so the gain is no test. It grew the metal in just 2 of 12 more that had been set aside as poorer tests. It grew a conducting nitride in 2 of 10 that did, and only from 450 °C. Of 28 that gave an oxide, another nitride or nothing, it wrongly grew the conductor in 11 (4 with that crowding), and nothing in 14. With O₂ or O₃ as the only co-reactant, all 12 processes of Co, Cu, Ni and W really gave oxides, but it gave the metal in 7. It was off by a mean 122 K (23% of the absolute temperature; +89 K with its sign) in 11 lowest reported temperatures of growth, most of all on the nitrides, against 79 K for guessing their median. In 11 temperatures of decomposition, many only bounds and none on Cu or Ni, it was off by 264 K (51%; +264 K), or 135 K (26%; +84 K) with graphite, against 66 K. Those figures count as 650 °C the 2 that didn't grow below that, and the 7 that didn't decompose (1 with graphite).", "Against the tabulated enthalpies of 26 whole reactions of 12 precursors (halides, carbonyls and RuO₄), for each molecule of precursor, the mean absolute error was 1.57 eV (47% of the mean size) in rev-vdW-DF2, 1.59 (47%) in r²SCAN+rVV10, 1.94 (57%) in optB88-vdW and 1.76 (52%) in RPBE. Every one was too far uphill in every method, so the methods' spread doesn't show this error. VASP repeated three of them in all but RPBE, and was a further 0.05 to 0.36 eV uphill (2% to 13% of the error). In rev-vdW-DF2, 93 differences between them of over 0.3 eV (5.1 on average) were 15% off, and 95% had the right sign. So rev-vdW-DF2 missed our pass mark (0.5 eV and 15%). For 3 that burn two precursors' ligands, the mean absolute error was 5.53 eV (8.9% of the mean size) in rev-vdW-DF2, 4.46 (7.1%) in r²SCAN+rVV10, 5.67 (9.1%) in optB88-vdW and 4.88 (7.8%) in RPBE. So rev-vdW-DF2 missed our pass mark (the same).", "Against 15 barriers of small molecules on Ru, Rh, Ir and NiAl, derived from measurements (three are those of functionals that match molecular beams, one of them RPBE), the mean absolute error was 0.41 eV (46% of the mean size) in rev-vdW-DF2, 0.50 (55%) in r²SCAN+rVV10, 0.35 (39%) in optB88-vdW and 0.16 (18%) in RPBE. On average rev-vdW-DF2 put the 7 from the gas 0.56 eV (77%) too low, the 5 splittings on the surface 0.29 eV (31%) too low and the 3 recombinations 0.28 eV (22%) too high. In rev-vdW-DF2, 29 differences between them of over 0.2 eV (0.87 on average) were 58% off, and 86% had the right sign. So rev-vdW-DF2 missed our pass mark (0.2 eV and 25%, with differences under 50% off and 85% right in sign). RPBE met it. Trends between faces are barely tested. No measured case had a halogen, a precursor or a large ligand, or was on Mo or a silicide.", "Against 9 binding energies of H, O and small molecules on Ru, Rh and Ir, derived from measurements, the mean absolute error was 0.33 eV (29% of the mean size) in rev-vdW-DF2, 0.49 (43%) in r²SCAN+rVV10, 0.33 (29%) in optB88-vdW and 0.29 (25%) in RPBE. In rev-vdW-DF2, all of them were too strong. RPBE's error is mostly that of NH₃ and two alkanes, which it binds too weakly or not at all. In rev-vdW-DF2, 7 differences between them of over 0.2 eV (0.61 on average) were 25% off, and 100% had the right sign. So rev-vdW-DF2 missed our pass mark (0.2 eV and 25%, with differences under 50% off and 85% right in sign). Trends between faces are barely tested. No measured case had a halogen, a precursor or a large ligand, or was on Mo or a compound."], "this_network": {"fragments": 100, "steps": {"with a saddle": 149, "with no saddle on their lowest proposed path": 4, "with an estimated top": 5, "dropped, since a fragment of theirs falls apart by itself": 3}, "layers": 20}, "how_steps_are_given": "Each functional's list is the reaction energy and the barrier (electronic, in eV), and log10 of the rate constant per second at 200, 300 and 400 °C. All are for the bare face, and count from reactants that lie apart, so crowding changes them. A rate is the constant times each reactant's coverage, and a landing's is for one site at its dose's pressure. The bonds and the prefactor are rev-vdW-DF2's, and the prefactor goes with the electronic barrier at 300 °C. The lists of fastest steps rank only scissions, chosen transfers and desorption, and not additions or most other reverse steps, which may be faster.", "cycle": {"simulation": "rev-vdW-DF2's at 400 °C", "outcome": "no growth of Ni, with solid C favoured; the precursor by itself deposits more if its residues can form Ni3C (which is unstable to its elements at 300 °C, and so stands for an impure film)", "route": "A closed route for one unit of film, which doesn't run at any useful rate. It's pieced together from the commonest steps in any of that simulation's cycles, with a preference for taking up a co-reactant and for ordinary by-products.", "net": {"reaction": "Ni(dmap)2(g) + 2 SiH(CH3)3(g) → Ni(s) + 2 Si(CH3)3(OCH(CH2N(CH3)2)(CH3))(g) + H2(g)", "electronic energy, and free energy at 200, 300 and 400 °C with each gas at 1 bar, in eV": {"rev-vdW-DF2": [-2.34, -2.48, -2.51, -2.54], "r²SCAN+rVV10": [-2.3, -2.44, -2.46, -2.49], "optB88-vdW": [-2.32, -2.46, -2.49, -2.52], "RPBE": [-2.09, -2.22, -2.25, -2.28]}, "agreement": "The functionals agree on the sign at 300 °C, where they differ by up to 0.26 eV, or 11% of its mean size.", "by_other_methods": {"about": "Enthalpy at 298 K, partly from measurement. The gases and the solid's free atoms are in each method, in Gaussians, with rev-vdW-DF2's vibrations. The atoms condense by their elements' measured enthalpies of sublimation (CRC Handbook, 2000), and a compound forms from its elements in rev-vdW-DF2. It has no spin–orbit coupling, whose lowering of a heavy atom would put deposition further downhill. No rate or simulation uses it. Against the tabulated enthalpies of 12 reductions of gaseous halides and oxides by H₂, the mean absolute error was 0.46 eV (20% of the mean size) in ωB97M-V, 0.55 (23%) in ωB97M(2) and 0.35 (15%) in CCSD(T). So ωB97M-V missed our pass mark (0.5 eV and 15%). On the 26 reactions by which the slabs' methods were checked, the mean absolute error was 0.72 eV (21% of the mean size) in ωB97M-V, 0.85 (25%) in ωB97M(2) and 0.32 (9.4%) in CCSD(T). On the 3 that burn ligands, the mean absolute error was 1.68 eV (2.7% of the mean size) in ωB97M-V, 1.68 (2.7%) in ωB97M(2) and 0.32 (2.1%) in CCSD(T) (on the 1 that gave a value). No scored case had Rh or Ir. The double hybrid ωB97M(2) can break down on Ni and Co complexes: it gives 4.0 eV for Ni(CO)4 → Ni + 4 CO, over twice CCSD(T)'s 1.9. No scored case had Co.", "enthalpy_at_25_°C_eV": {"ωB97M-V": -2.73, "ωB97M(2)": -1.68}}}, "doses": [{"dose": "Ni(dmap)2", "sum": "Ni(dmap)2(g) → Ni(dmap)2*", "steps": [{"step": "Ni(dmap)2(g) → Ni(dmap)2*", "rev-vdW-DF2": [-2.28, 0.0, 3.7, 3.7, 3.6], "r²SCAN+rVV10": [-2.98, 0.0, 3.7, 3.7, 3.6], "optB88-vdW": [-2.53, 0.0, 3.7, 3.7, 3.6], "RPBE": [0.22, 0.22, -3.9, -3.4, -3.0]}]}, {"dose": "SiH(CH3)3", "sum": "Ni(dmap)2* + 2 SiH(CH3)3(g) → Ni(s) + 2 Si(CH3)3(OCH(CH2N(CH3)2)(CH3))(g) + H2(g)", "steps": [{"step": "Ni(dmap)2* → Ni(dmap)* + dmap*", "note": "Its top is the highest of several saddles.", "rev-vdW-DF2": [-0.45, 0.83, 4.1, 5.7, 6.8], "r²SCAN+rVV10": [-0.58, 0.71, 5.4, 6.7, 7.7], "optB88-vdW": [-0.4, 0.82, 4.2, 5.8, 6.8], "RPBE": [-0.57, 0.77, 4.7, 6.2, 7.2], "bonds_at_the_saddle": "Ni–N 2.22 Å", "log10_prefactor": 13.0}, {"step": "Ni(dmap)* → Ni* + dmap*", "note": "Its lowest proposed path had no saddle. Any further barrier is the height of a pose on that path over the lowest one.", "rev-vdW-DF2": [0.31, 6.1, 7.0, 7.7], "r²SCAN+rVV10": [0.21, 0.36, 8.0, 8.6, 9.0], "optB88-vdW": [0.31, 0.56, 5.9, 6.9, 7.6], "RPBE": [0.78, 1.17, -0.6, 1.5, 3.0], "log10_prefactor": 11.8}, {"step": "SiH(CH3)3(g) → SiH(CH3)3*", "times": "2", "rev-vdW-DF2": [-0.41, 0.0, 5.0, 4.9, 4.9], "r²SCAN+rVV10": [-0.48, 0.0, 5.0, 4.9, 4.9], "optB88-vdW": [-0.53, 0.0, 5.0, 4.9, 4.9], "RPBE": [0.27, 0.27, -0.4, 0.3, 0.8]}, {"step": "SiH(CH3)3* → Si(CH3)3* + H*, with no saddle by assumption", "times": "2", "note": "Many starts of SiH(CH3)3* fell apart as they relaxed on the learned potential PET-MAD, so the simulation lets it split and rejoin with no saddle, beside any path that has one. DFT didn't test that.", "reaction_energy_eV": {"rev-vdW-DF2": -1.09, "r²SCAN+rVV10": -1.11, "optB88-vdW": -0.92, "RPBE": -0.55}}, {"step": "dmap* + Si(CH3)3* → Si(CH3)3(OCH(CH2N(CH3)2)(CH3))*", "times": "2", "rev-vdW-DF2": [0.13, 1.52, -4.7, -1.9, 0.0], "r²SCAN+rVV10": [0.39, 1.58, -5.3, -2.4, -0.4], "optB88-vdW": [0.01, 1.48, -4.2, -1.5, 0.3], "RPBE": [-0.38, 1.8, -7.7, -4.4, -2.1], "bonds_at_the_saddle": "O–Si 2.02 Å", "log10_prefactor": 11.4}, {"step": "Si(CH3)3(OCH(CH2N(CH3)2)(CH3))* → Si(CH3)3(OCH(CH2N(CH3)2)(CH3))(g)", "times": "2", "rev-vdW-DF2": [1.45, 1.45, 4.3, 6.9, 8.6], "r²SCAN+rVV10": [1.76, 1.76, 1.1, 4.2, 6.4], "optB88-vdW": [1.66, 1.66, 2.1, 5.1, 7.1], "RPBE": [-0.46, 0.0, 13.0, 13.1, 13.1], "log10_prefactor": 19.7}, {"step": "2 H* → H2*, with no saddle by assumption", "note": "Many starts of H2* fell apart as they relaxed on the learned potential PET-MAD, so the simulation lets it split and rejoin with no saddle, beside any path that has one. DFT didn't test that.", "reaction_energy_eV": {"rev-vdW-DF2": 0.82, "r²SCAN+rVV10": 0.85, "optB88-vdW": 0.79, "RPBE": 0.76}}, {"step": "H2* → H2(g)", "rev-vdW-DF2": [0.26, 0.26, 11.8, 12.2, 12.4], "r²SCAN+rVV10": [0.35, 0.35, 10.9, 11.4, 11.7], "optB88-vdW": [0.2, 0.2, 12.5, 12.7, 12.9], "RPBE": [0.0, 0.0, 13.0, 13.1, 13.1], "log10_prefactor": 14.4}, {"step": "Ni* → Ni(s)", "reaction_energy_eV": {"rev-vdW-DF2": -1.17, "r²SCAN+rVV10": -1.26, "optB88-vdW": -1.11, "RPBE": -1.05}}]}]}, "competing_reactions": {"fastest_steps_of_each_reactant_and_ligand": {"Ni(dmap)2*": [{"step": "Ni(dmap)2* → Ni(CH3N(CH3)CH2C(CH3)O)(dmap)* + H*", "rev-vdW-DF2": [-0.42, 0.79, 7.4, 8.6, 9.5], "r²SCAN+rVV10": [-0.34, 1.04, 4.7, 6.4, 7.7], "optB88-vdW": [-0.31, 0.86, 6.6, 8.0, 9.0], "RPBE": [0.09, 0.63, 9.1, 10.0, 10.7], "bonds_at_the_saddle": "C–H 1.68 Å", "log10_prefactor": 15.6}, {"step": "Ni(dmap)2* → Ni(CH3N(CH2)CH2CH(CH3)O)(dmap)* + H*", "rev-vdW-DF2": [-0.37, 0.81, 5.6, 6.8, 7.7], "r²SCAN+rVV10": [-0.42, 0.89, 4.8, 6.2, 7.2], "optB88-vdW": [-0.21, 0.92, 4.5, 5.9, 6.9], "RPBE": [0.2, 1.14, 2.1, 4.0, 5.3], "bonds_at_the_saddle": "C–H 1.53 Å", "log10_prefactor": 14.0}, {"step": "Ni(dmap)2* + H* → Ni(dmap)* + Hdmap*", "note": "Its top is the highest of several saddles.", "rev-vdW-DF2": [0.39, 0.95, 4.1, 5.8, 7.0], "r²SCAN+rVV10": [0.66, 1.14, 2.0, 4.1, 5.5], "optB88-vdW": [0.41, 0.99, 3.7, 5.4, 6.7], "RPBE": [-0.14, 1.03, 3.2, 5.0, 6.3], "bonds_at_the_saddle": "Ni–O 1.96 Å, O–H 1.44 Å", "log10_prefactor": 14.1}, {"step": "Ni(dmap)2* → Ni(dmap)2(g)", "rev-vdW-DF2": [2.28, 2.28, -6.0, -1.9, 1.1], "r²SCAN+rVV10": [2.98, 2.98, -13.4, -7.9, -4.1], "optB88-vdW": [2.53, 2.53, -8.7, -4.0, -0.8], "RPBE": [-0.22, 0.0, 13.0, 13.1, 13.1], "log10_prefactor": 18.2}], "SiH(CH3)3*": [{"step": "SiH(CH3)3* → Si(CH3)3* + H*, with no saddle by assumption", "values": "as above"}, {"step": "SiH(CH3)3* → SiH(CH3)3(g)", "rev-vdW-DF2": [0.41, 0.41, 11.0, 11.7, 12.1], "r²SCAN+rVV10": [0.48, 0.48, 10.3, 11.0, 11.6], "optB88-vdW": [0.53, 0.53, 9.7, 10.6, 11.2], "RPBE": [-0.27, 0.0, 13.0, 13.1, 13.1], "log10_prefactor": 15.3}, {"step": "SiH(CH3)3* → Si(CH3)3* + H*", "note": "Its top isn't a converged saddle, but is held where a learned potential's was.", "rev-vdW-DF2": [-1.09, 9.2, 9.6, 10.0], "r²SCAN+rVV10": [-1.11, 0.19, 9.8, 10.2, 10.4], "optB88-vdW": [-0.92, 0.31, 8.6, 9.2, 9.6], "RPBE": [-0.55, 0.44, 7.2, 8.0, 8.6], "log10_prefactor": 11.9}], "dmap*": [{"step": "dmap* → CH3N(CH3)CH2C(CH3)O* + H*", "rev-vdW-DF2": [0.16, 0.87, 5.5, 6.9, 7.9], "r²SCAN+rVV10": [0.29, 1.0, 4.2, 5.8, 7.0], "optB88-vdW": [0.97, 4.5, 6.1, 7.2], "RPBE": [0.39, 1.01, 4.1, 5.7, 6.8], "bonds_at_the_saddle": "C–H 1.50 Å", "log10_prefactor": 14.6}, {"step": "dmap* → CH3N(CH2)CH2CH(CH3)O* + H*", "rev-vdW-DF2": [0.04, 0.88, 5.1, 6.4, 7.4], "r²SCAN+rVV10": [0.11, 0.9, 4.9, 6.3, 7.3], "optB88-vdW": [0.13, 0.99, 3.9, 5.5, 6.6], "RPBE": [0.28, 1.08, 2.9, 4.6, 5.9], "bonds_at_the_saddle": "C–H 1.53 Å", "log10_prefactor": 14.2}]}, "the_precursor_alone": {"about": "One dose and purge of the precursor on the clean face at 400 °C, in rev-vdW-DF2's simulation.", "gases_given_off_less_taken_up_per_nm2": {"CH3N(CH3)CH2C(CH3)O(g)": 92, "H2(g)": 63, "Ni(dmap)2(g)": -48, "HCN(g)": 3.1, "CO(g)": 2.8, "CO2(g)": 0.14, "C2H2(g)": 0.03}, "left_on_each_nm2": {"C2*": 4.7, "C*": 0.093}, "one_of_its_routes": "Ni(dmap)2(g) → Ni(s) + 2 CH3N(CH3)CH2C(CH3)O(g) + H2(g)", "steps": [{"step": "Ni(dmap)2(g) → Ni(dmap)2*", "values": "as above"}, {"step": "Ni(dmap)2* → Ni(CH3N(CH3)CH2C(CH3)O)(dmap)* + H*", "values": "as above"}, {"step": "Ni(CH3N(CH3)CH2C(CH3)O)(dmap)* → Ni(dmap)* + CH3N(CH3)CH2C(CH3)O*", "note": "Its lowest proposed path had no saddle. Any further barrier is the height of a pose on that path over the lowest one.", "rev-vdW-DF2": [0.13, 0.61, 7.5, 8.7, 9.6], "r²SCAN+rVV10": [0.05, 0.53, 8.3, 9.4, 10.2], "optB88-vdW": [0.16, 0.57, 7.9, 9.0, 9.9], "RPBE": [-0.26, 0.49, 8.8, 9.8, 10.5], "log10_prefactor": 14.1}, {"step": "Ni(dmap)* → Ni(CH3N(CH3)CH2C(CH3)O)* + H*", "rev-vdW-DF2": [0.11, 0.9, 5.8, 7.2, 8.2], "r²SCAN+rVV10": [0.34, 1.04, 4.4, 6.0, 7.2], "optB88-vdW": [0.17, 0.95, 5.3, 6.8, 7.8], "RPBE": [0.05, 0.99, 4.9, 6.4, 7.5], "bonds_at_the_saddle": "C–H 1.62 Å", "log10_prefactor": 15.1}, {"step": "Ni(CH3N(CH3)CH2C(CH3)O)* → Ni* + CH3N(CH3)CH2C(CH3)O*", "rev-vdW-DF2": [0.37, 0.68, 3.7, 4.9, 5.8], "r²SCAN+rVV10": [0.16, 0.35, 7.2, 7.8, 8.2], "optB88-vdW": [0.4, 0.71, 3.4, 4.7, 5.6], "RPBE": [1.12, 1.53, -5.4, -2.6, -0.6], "bonds_at_the_saddle": "Ni–O 2.56 Å", "log10_prefactor": 10.9}, {"step": "CH3N(CH3)CH2C(CH3)O* → CH3N(CH3)CH2C(CH3)O(g)", "times": "2", "rev-vdW-DF2": [1.6, 1.6, 3.7, 6.5, 8.5], "r²SCAN+rVV10": [2.11, 2.11, -1.7, 2.1, 4.8], "optB88-vdW": [1.68, 1.68, 2.9, 5.9, 7.9], "RPBE": [-0.38, 0.0, 13.0, 13.1, 13.1], "log10_prefactor": 20.6}, {"step": "2 H* → H2*, with no saddle by assumption", "values": "as above"}, {"step": "H2* → H2(g)", "values": "as above"}, {"step": "Ni* → Ni(s)", "values": "as above"}]}, "by_thermodynamics": {"about": "Each reactant's most favourable overall reaction by itself or with the film, whatever its rate, among the calculated solids and this network's gases, by rev-vdW-DF2's free energy at 300 °C.", "Ni(dmap)2": {"reaction": "Ni(dmap)2(g) → Ni(s) + 3 C(s) + CO2(g) + N2(g) + 6 CH4(g)", "electronic energy, and free energy at 200, 300 and 400 °C with each gas at 1 bar, in eV": {"rev-vdW-DF2": [-3.19, -8.85, -9.89, -10.92], "r²SCAN+rVV10": [-3.03, -8.68, -9.73, -10.75], "optB88-vdW": [-3.25, -8.9, -9.94, -10.97], "RPBE": [-5.11, -10.76, -11.8, -12.83]}, "agreement": "The functionals agree on the sign at 300 °C, where they differ by up to 2.07 eV, or 20% of its mean size."}, "SiH(CH3)3": {"reaction": "3 Ni(s) + SiH(CH3)3(g) → Ni3Si(s) + 1/2 C(s) + 5/2 CH4(g)", "electronic energy, and free energy at 200, 300 and 400 °C with each gas at 1 bar, in eV": {"rev-vdW-DF2": [-2.21, -2.95, -3.11, -3.26], "r²SCAN+rVV10": [-2.11, -2.86, -3.02, -3.17], "optB88-vdW": [-1.93, -2.68, -2.83, -2.99], "RPBE": [-2.06, -2.81, -2.96, -3.11]}, "agreement": "The functionals agree on the sign at 300 °C, where they differ by up to 0.28 eV, or 9% of its mean size."}}, "decomposition_in_the_gas": {"method": "Single points in Gaussian bases in our DFT code, on PBE0-D3(BJ) structures, for the single steps that a search with the learned potential OrbMol-v2 found likeliest. Saddles have transition-state theory's rates, and bonds that break without one a ceiling, from rejoining at every collision. The rates are for 10 Pa of the vapour in 100 Pa of N2, and are forward ones alone, so less is lost where the products rejoin. Surfaces, chains and routes of several steps aren't counted, and can be far faster. Against 5 measured rates of silanes' and aluminium alkyls' eliminations at high pressure, the rates were off by a mean factor of 18.1 in ωB97M-V, 19.8 in PBE0-D3(BJ) and 86.0 in r²SCAN-D4. As free-energy barriers, in ωB97M-V, 8 differences between them of over 0.2 eV (0.68 on average) were 29% off, and 100% had the right sign. So ωB97M-V missed our pass mark (tenfold, with differences under 50% off and 85% right in sign). No transition metal's rate was checked, nor the slowing at low pressure. These rates aren't in the simulation.", "Ni(dmap)2": {"fastest_at_400_°C": "Ni(dmap)2 → NiH(dmap) + CH3N(CH3)CH2C(CH3)O", "doubts": ["Some of these results are doubtful; see the notes after them."], "log10 of the calculated channels' forward rate per second at 200, 300 and 400 °C": {"ωB97M-V": [-4.7, -1.4, 0.9], "PBE0-D3(BJ)": [-3.3, -0.3, 1.9], "r²SCAN-D4": [-3.3, 0.2, 2.5], "ωB97M(2)": [-8.7, -3.2, 0.1], "CCSD(T)": [-6.8, -1.6, 0.8]}, "notes_on_the_results": {"doubts": ["The total lacks Ni(dmap)2 → Ni(dmap)(CH3) + CH3N(CH3)CH2CHO, which has no rate but may be faster.", "The fastest channel, Ni(dmap)2 → NiH(dmap) + CH3N(CH3)CH2C(CH3)O, needs a change of spin, so its real rate may be lower by many powers of ten.", "ωB97M-V's energy of Ni(dmap)2 → NiH(dmap) + CH3N(CH3)CH2C(CH3)O is 44 kJ/mol below CCSD(T)'s 293 (both electronic), so the main value is unsure.", "The energy of Ni(dmap)2 → NiH(dmap) + CH3N(CH3)CH2C(CH3)O by ωB97M(2) lies 49 kJ/mol outside the other functionals' 243 to 262 (all electronic). Either side may be wrong."]}}, "SiH(CH3)3": {"fastest_at_400_°C": "SiH(CH3)3 → Si(CH3)2 + CH4", "log10 of the calculated channels' forward rate per second at 200, 300 and 400 °C": {"ωB97M-V": [-21.5, -15.3, -10.8], "PBE0-D3(BJ)": [-20.0, -14.0, -9.5], "r²SCAN-D4": [-19.3, -13.0, -8.4], "ωB97M(2)": [-22.0, -15.7, -11.0], "CCSD(T)": [-21.1, -14.9, -10.3]}}}}, "simulated_growth": {"about": "Simulated every 25 °C. Growth is the metal's atoms a nm² in the last cycle, and counts from 0.15. It's unlimited, as in chemical vapour deposition, if it's over 30 or if a dose of the precursor by itself still deposits over a quarter as much after 200 to 1,900 s of it, on the shared steps, which lack any traps or routes that this cycle's add. That deposit may then still be changing, by tenfold or more. What one reactant deposits otherwise is named at about that share, and etching is a net loss of the metal. Such rates assume an endless supply of gas. Self-limited growth needn't be saturated, since the cycle may clear the residues that stop a reactant by itself. A window is where growth is self-limited, the metal's share of the deposit is within 9 at.% of the film's, the precursor doesn't go on depositing with its residues, and no foreign solid is named. One is named only if it's favoured at the end of every dose (in unlimited growth, of the precursor's), among the elements and the incomplete set of compounds, nearly all binary, that were calculated. The face also has to hold over one atom a nm² of each of its foreign elements, even if only in whole ligands, so a solid may be favoured within a window too. Of several, the one that gains most for each of its atoms is named, though another may be more stable. All four functionals put every checked deposition from a halide, a carbonyl or RuO4 too far uphill, by about half of its enthalpy's mean size, so a lack of growth, or etching, may be false even where they agree.", "doubt": "With no Hubbard U, rev-vdW-DF2 forms NiO from its elements with a static energy of -1.50 eV, 40% less in size than r²SCAN+rVV10's -2.51, so it may miss an oxide. The precursor's carbon has no sink in the model's main runs, so any that stays shuts the face, and limits the growth by assumption. A lack of deposition by the precursor alone, or a window's upper end, is therefore no sign that it's stable. In the other limit, if its carbon can also become graphite with no barrier, which may be too easy, the precursor alone first goes on depositing at 150 °C in rev-vdW-DF2. Only bare C atoms and chains become graphite, so any other fragments can jam the face, and delay that by over 100 K.", "rev-vdW-DF2": {"outcomes": {"50 to 125 °C": "no growth of Ni, with solid SiO2 favoured", "150 °C": "no growth of Ni, with solid C favoured", "175 to 450 °C": "no growth of Ni, with solid C favoured; the precursor by itself deposits more if its residues can form Ni3C (which is unstable to its elements at 300 °C, and so stands for an impure film)", "475 to 650 °C": "unlimited growth, with solid C favoured; the precursor by itself deposits more if its residues can form Ni3C (which is unstable to its elements at 300 °C, and so stands for an impure film)"}, "°C": [100, 150, 200, 250, 300, 350, 400], "Ni in a cycle": [0, 0, 0, 0, 0, 0, 0.023], "Ni from the precursor alone, with no sink for its carbon": [0, 0, 0, 0.0098, 0.024, 0.048, 0.12], "the same if its residues can form solids": [0, 0, 0.37, 0.51, 0.67, 0.75, 0.88], "Ni from the precursor alone, if its residues can form solids, and its carbon graphite, with no barrier": [0, 0.19, 0.34, 0.46, 0.6, 0.7, 0.84], "still_changing_in_the_last_cycle": "425 to 550 and 600 °C", "C left in broken ligands by its first dose": [11, 11, 11, 9.6, 7.8, 8.6, 9.5], "at_400_°C_where_the_cycles_give_no_growth": {"left_on_each_nm2": {"Si*": 13, "C2*": 4.7, "C*": 0.094}, "most_limiting_step": "Ni(dmap)2* → Ni(CH3N(CH3)CH2C(CH3)O)(dmap)* + H*, in the dose and purge of Ni(dmap)2. Its barrier on the bare face is 0.79 eV. Made ten times faster both ways, it raises the growth a few cycles later from 0.024 to 1.8, the most of 15 tried that pile up no residue. Over the last 20 of 200 more cycles the mean growth is 2 with that haste, and 0.072 without."}}, "r²SCAN+rVV10": {"outcomes": {"50 to 100 °C": "no growth of Ni, with solid SiO2 favoured", "125 to 650 °C": "no growth of Ni, with solid C favoured"}, "°C": [100, 150, 200, 250, 300, 350, 400], "Ni in a cycle": [0, 0, 0, 0, 0, 0, 0], "Ni from the precursor alone, with no sink for its carbon": [0, 0, 0, 0, 0, 0, 0], "Ni from the precursor alone, if its residues can form solids, and its carbon graphite, with no barrier": [0.021, 0.028, 1.9, 11, 120, 1100, 7400], "still_changing_in_the_last_cycle": "525 °C", "C left in broken ligands by its first dose": [11, 12, 11, 9.3, 9.0, 9.1, 9.5], "at_400_°C_where_the_cycles_give_no_growth": {"left_on_each_nm2": {"Si*": 13, "C2*": 4.7, "C*": 0.06}, "most_limiting_step": "C2H2* → C2H2(g), in the dose and purge of SiH(CH3)3. Its barrier on the bare face is 2.99 eV. Made ten times faster both ways, it raises the growth a few cycles later from 0.00045 to 0.014, the most of 31 tried that pile up no residue. Over the last 20 of 200 more cycles the mean growth is 0.016 with that haste, and 0.00032 without."}}, "optB88-vdW": {"outcomes": {"50 to 150 °C": "no growth of Ni, with solid SiO2 favoured", "175 to 250 °C": "no growth of Ni, with solid C favoured; the precursor by itself deposits more if its residues can form Ni3C (which is unstable to its elements at 300 °C, and so stands for an impure film)", "275 to 325 °C": "unlimited growth, with solid C favoured; the precursor by itself deposits more if its residues can form Ni3C (which is unstable to its elements at 300 °C, and so stands for an impure film)", "350 to 650 °C": "unlimited growth, with solid C favoured"}, "°C": [100, 150, 200, 250, 300, 350, 400], "Ni in a cycle": [0, 0, 0, 0.13, 0.2, 3.5, 12], "Ni from the precursor alone, with no sink for its carbon": [0.024, 0, 0.021, 0.27, 0.66, 3.6, 12], "the same if its residues can form solids": [0.024, 0, 0.84, 2.0, 3.5, 4.1, 4.4], "Ni from the precursor alone, if its residues can form solids, and its carbon graphite, with no barrier": [0.024, 0.8, 1.8, 2.9, 3.6, 4.0], "still_changing_in_the_last_cycle": "225 °C", "C left in broken ligands by its first dose": [11, 11, 11, 10, 7.4, 8.9, 9.4], "at_250_°C_where_the_cycles_give_no_growth": {"left_on_each_nm2": {"Si*": 12, "C2*": 3.2, "CHC*": 1.5}, "most_limiting_step": "Ni(dmap)2* → Ni(CH3N(CH3)CH2C(CH3)O)(dmap)* + H*, in the dose and purge of Ni(dmap)2. Its barrier on the bare face is 0.86 eV. Made ten times faster both ways, it raises the growth a few cycles later from 0.13 to 0.84, the most of 11 tried that pile up no residue. Over the last 20 of 200 more cycles the mean growth is 1.1 with that haste, and 0.16 without."}}, "RPBE": {"outcomes": {"50 to 650 °C": "no growth of Ni, with solid C favoured"}, "°C": [100, 150, 200, 250, 300, 350, 400], "Ni in a cycle": [0, 0, 0, 0, 0, 0, 0], "Ni from the precursor alone, with no sink for its carbon": [0, 0, 0, 0, 0, 0, 0], "Ni from the precursor alone, if its residues can form solids, and its carbon graphite, with no barrier": [0, 0, 0, 0, 0, 0, 0], "C left in broken ligands by its first dose": [0, 0, 0, 0, 0, 0, 0], "at_400_°C_where_the_cycles_give_no_growth": {"left_on_each_nm2": {"Si*": 12, "C2*": 2.4, "C*": 0.053}, "most_limiting_step": "Ni(dmap)2* → Ni(CH3N(CH3)CH2C(CH3)O)(dmap)* + H*, in the dose and purge of Ni(dmap)2. Its barrier on the bare face is 0.63 eV. Made ten times faster both ways, it raises the growth a few cycles later from 7.3e-06 to 7.3e-05, the most of 10 tried that pile up no residue. Over the last 20 of 200 more cycles the mean growth is 8.6e-05 with that haste, and 7.3e-06 without."}}, "rev-vdW-DF2, if every adsorbate crowds every other": {"50 to 125 °C": "no growth of Ni, with solid SiO2 favoured", "150 to 175 °C": "no growth of Ni, with solid C favoured", "200 to 225 °C": "no growth of Ni, with solid C favoured; the precursor by itself deposits more if its residues can form Ni3C (which is unstable to its elements at 300 °C, and so stands for an impure film)", "250 to 650 °C": "no growth of Ni, with solid Ni2Si favoured; the precursor by itself deposits more if its residues can form Ni3C (which is unstable to its elements at 300 °C, and so stands for an impure film)"}}, "one_simulated_cycle": {"about": "Cycle 100 of rev-vdW-DF2's simulation at 400 °C, on each nm². Only the largest amounts are given.", "doses": [{"dose": "Ni(dmap)2", "gases_given_off_less_taken_up": {"CH3N(CH3)CH2C(CH3)O(g)": 0.045, "Ni(dmap)2(g)": -0.023, "H2(g)": 0.02}, "left_after_its_purge": {"Si*": 13, "C2*": 4.7, "C*": 0.094}}, {"dose": "SiH(CH3)3", "gases_given_off_less_taken_up": {"H2(g)": 0.014}, "left_after_its_purge": {"Si*": 13, "C2*": 4.7, "C*": 0.094}}]}, "simulated_window_up_to_400_°C": {"rev-vdW-DF2": "none", "r²SCAN+rVV10": "none", "optB88-vdW": "none", "RPBE": "none", "agreement": "No functional has one.", "rev-vdW-DF2, if every adsorbate crowds every other": "none"}}